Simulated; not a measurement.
{"formula": "SnO2", "space_group": "P4_2/mnm", "property": "the volume at which its energy is least, and the bulk modulus", "method": {"name": "AFQMC on the volume, starting from the crystal as relaxed in r²SCAN", "program": "Our DFT code; VASP 6.6.1", "by_quantity": ["bulk modulus: AFQMC, under hydrostatic pressure; in a supercell of 12 atoms, carried to the infinite crystal by the RPA", "volume: AFQMC; in a supercell of 12 atoms, carried to the infinite crystal by the RPA"], "in_general": "Auxiliary-field quantum Monte Carlo (AFQMC), without a constraint, in a supercell of up to 168 electrons, carried to the infinite crystal by Hartree–Fock and the random-phase approximation (RPA). It takes three volumes, without vibrations. For twelve simple crystals its volumes lay 0.9% above the measurements in Goldzak et al. (2022) on average, and r²SCAN's 1.2%. Its bulk moduli missed by 2% (at most 8%), and r²SCAN's by 3%. Our DFT code does the random walk, with harder atomic datasets than a ground state's, at their own cutoff. VASP gives Hartree–Fock and the RPA. Our own scripts choose the supercells, extrapolate in the basis and the k-mesh, and add the parts.", "caveats": ["Our DFT code calculated the energy by auxiliary-field quantum Monte Carlo (AFQMC) at 10.94, 12.09 and 13.36 Å³ per atom, in a supercell of 12 atoms at one k-point, with a basis made from PBEsol's orbitals. VASP carried it to the infinite crystal by the random-phase approximation (RPA) on Hartree–Fock orbitals. The cell's shape changes as it does under a slight pressure in r²SCAN. At each volume, r²SCAN relaxed the atoms.", "The errors are judged from the walk's noise, and from our tests on other crystals against measurements and in larger supercells."]}, "notes": ["Our DFT code calculated the energy by auxiliary-field quantum Monte Carlo (AFQMC) at 10.94, 12.09 and 13.36 Å³ per atom, in a supercell of 12 atoms at one k-point, with a basis made from PBEsol's orbitals. VASP carried it to the infinite crystal by the random-phase approximation (RPA) on Hartree–Fock orbitals. The cell's shape changes as it does under a slight pressure in r²SCAN. At each volume, r²SCAN relaxed the atoms.", "The errors are judged from the walk's noise, and from our tests on other crystals against measurements and in larger supercells. The curve's shape is r²SCAN's: the volume takes only its slope from AFQMC, and the bulk modulus its curvature too."], "values": {"volume_by_AFQMC_in_Å³_per_atom": 11.99, "correction_by_AFQMC_to_the_volume_in_%": -0.8, "bulk_modulus_by_AFQMC_in_GPa": 212}, "structure": {"cell": {"a": 4.76, "c": 3.201}, "sites": [["Sn", "2a", 0, 0, 0], ["O", "4f", 0.3059, 0.3059, 0]], "relaxed_in": "r²SCAN", "starting_structure": "a measured one from the Crystallography Open Database"}, "notes_on_the_results": {"notes": ["Volume by AFQMC: 11.99 ± 0.13 Å³ per atom, with the atoms at rest, which is 0.8% smaller than r²SCAN's 12.09. The difference is no more than the error, so it doesn't settle which volume is the larger.", "Bulk modulus by AFQMC: 212 ± 15 GPa, at that volume. On the same path r²SCAN gives 199 GPa, at its own volume.", "From the smallest volume to the largest, AFQMC's energy changes by 7 meV per atom, and r²SCAN's by −17. Of AFQMC's, Hartree–Fock gives 85, the RPA's correlation 5 and the walk −83.", "Found in the same way, and set against r²SCAN's, the volume with Hartree–Fock alone is about 3% smaller, and with the RPA on Hartree–Fock orbitals it is about 3% smaller."], "on_the_method": {"uncertainty_of_the_calculation": {"bulk modulus": "15 GPa", "volume": "0.13 Å³ per atom"}}}, "run_times": {"this_calculation": ["Our DFT code, PBEsol ground state (6 atoms, 36 k-points): 3 s on 4 vCPUs (Intel Xeon).", "Our DFT code, r²SCAN relaxation in a fixed cell, 5 runs (6 atoms, 504 k-points): from 6 s (1 step) to 46 s (3 steps) on 4 vCPUs (Intel Xeon), summing to 87 s.", "Our DFT code, free-projection AFQMC energy with its PBEsol orbitals, 3 runs (12 atoms, 1 k-point, 104 correlated electrons, 338 orbitals): from 29 min (statistical error of 0.8 meV per atom) to 66 min (statistical error of 1.0 meV per atom) on 32 vCPUs (Intel Xeon), summing to 2.4 h."]}}